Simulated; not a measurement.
{"pair": "Ga–Pd", "atomic_numbers": [31, 46], "series": ["Short-range repulsion between Ga and another atom", "Short-range repulsion between Pd and another atom"], "about": "The energy of two neutral atoms as they're pushed together, over that of the separate atoms in the same method. It sets how an ion scatters and slows in plasma etching, sputtering and implantation. Each value is that of the lowest electronic state found with the nuclei at rest. A real collision can be too fast to stay in that state, and can eject electrons, and in a solid the neighbours change the last few eV.", "method": "All-electron calculations in PySCF, spin-unrestricted, with scalar relativity (spin-free X2C), Gaussian nuclei, density fitting and no spin–orbit coupling. The basis is Dyall's uncontracted all-electron triple-zeta one, to which we added even-tempered diffuse functions, and d and f functions in its gaps. It has no counterpoise correction. Of the functionals, r²SCAN is the main one, and only ωB97M-V has a term for dispersion.", "search": "At each distance r²SCAN searched the spins and the numbers of filled σ, π, δ and φ orbitals, in the like double-zeta basis, with real orbitals and the symmetry C2v. It moved one electron at a time, tried the neighbouring distances' configurations and orbitals, and tried opposite spins on the two atoms. The other methods ranked up to twelve of its configurations within 2 eV of its lowest, in that basis. Its own lowest few and each of theirs were then run in the triple-zeta basis, where each method gives its lowest. They all start from r²SCAN's orbitals, so they can miss a state that it puts higher or lacks, as where Hartree–Fock would part the two spins further, or slide into another of the same symmetry. No solution's stability was tested, so one may be a saddle point, and too high. For each free atom, up to eight within 2 eV were run in every method. A d-block atom was also run from every high-spin filling of its s and d orbitals, and of their hybrids. Under about 100 eV, Hartree–Fock then made a like search of its own for the pair, and gives the lower of its two results. MP2 and CCSD(T) weren't run on that search's states.", "correlated_methods": "CCSD(T) is unrestricted MP2 in the triple-zeta basis, plus the difference between CCSD(T) and MP2 in the double-zeta one, without its highest empty orbitals. For the pair it's the lowest over the configurations that are lowest in r²SCAN, ωB97M-V or MP2. A run with an amplitude over 0.6 has broken down, and isn't counted, for the pair or for an atom. CCSD(T) also needs the same Hartree–Fock determinant in both bases. So under 100 eV it isn't given where a jump in the difference between their MP2 correlation energies suggests otherwise, as at about 0.2% of points. MP2 and CCSD(T) correlate the outer 29 of the 77 electrons, and are given only at distances where a gap still lies between those and the rest. In MP2 tests of four heavy pairs that freeze shallow shells, that raised the repulsion by up to 4% at 20 to 110 eV, and by up to 16% at a few eV.", "formulas": "ZBL, Kr–C and Molière aren't calculations of this pair. They're the general screened Coulomb formulas that simulators of sputtering and implantation use, with the last two on Firsov's screening length, as in SDTrimSP's manual (Mutzke et al., report IPP 2019-02).", "numerical_checks": "A sample of 89 pairs was searched again, about twice as widely. Atoms with open d shells are the hardest to search, and there is one such atom in 39 of those pairs, and two in 14. Of the sample's 1845 distances, the second search was over 0.05 eV lower at 5 (at worst by 0.08 eV, for Mg–La at 2.2 Å, or 4% of its energy of 2.11 eV), and the first at 4 (at worst by 0.12 eV, for Br–Zr at 2 Å, or 7.1% of its energy of -1.67 eV). At 24 test geometries of 12 pairs, a much finer grid, exact integrals on the same density, and dropping fewer nearly dependent functions each moved r²SCAN's repulsion by at most 0.004 eV, and at most 0.7%.", "lab_check": "This sort of pair hasn't been checked against measurements, which we have only for pairs of noble gases. Pairs of noble gases missed our check against 26 curves of 14 pairs, which were fitted to the scattering of fast beams between 1954 and 1974, and mostly come from one review (Leonas, Sov. Phys. Usp. 15, 266 (1973)). At the middles of those curves, from 0.4 to 78 eV, r²SCAN's closest approach is off by a mean 5.4% (the mark was 5%, the signed mean is +3.7% and the worst 13%), CCSD(T)'s by 5.4% and the ZBL formula's by 9.7%. In its changes between pairs, of a mean 0.61 Å, r²SCAN is off by 21% (the mark was a third), with the right sign in 219 of the 222 over 0.1 Å.", "free_atoms_in_r²SCAN": {"Ga": {"spin": 1, "highest_filled_level_eV": -3.18}, "Pd": {"spin": 0, "highest_filled_level_eV": -4.03, "spin_in_other_methods": {"Hartree–Fock": 2}}}, "energies_eV": [{"distance_Å": 0.3, "r²SCAN": 8909.8, "LDA": 8889.5, "PBE0": 8905.7, "ωB97M-V": 8910.8, "Hartree–Fock": 8919.0, "ZBL": 9049.0, "Kr–C": 8752.4, "Molière": 9203.9}, {"distance_Å": 0.35, "r²SCAN": 5961.3, "LDA": 5944.2, "PBE0": 5957.5, "ωB97M-V": 5962.0, "Hartree–Fock": 5967.0, "ZBL": 6084.1, "Kr–C": 5891.0, "Molière": 6468.8}, {"distance_Å": 0.4, "r²SCAN": 4147.3, "LDA": 4133.4, "PBE0": 4144.5, "ωB97M-V": 4148.5, "Hartree–Fock": 4152.0, "ZBL": 4232.6, "Kr–C": 4092.4, "Molière": 4690.8}, {"distance_Å": 0.45, "r²SCAN": 2995.4, "LDA": 2984.0, "PBE0": 2994.2, "ωB97M-V": 2997.5, "Hartree–Fock": 3003.0, "ZBL": 3026.1, "Kr–C": 2916.3, "Molière": 3478.4}, {"distance_Å": 0.5, "r²SCAN": 2150.4, "LDA": 2142.0, "PBE0": 2149.5, "ωB97M-V": 2152.3, "Hartree–Fock": 2153.6, "ZBL": 2212.2, "Kr–C": 2122.5, "Molière": 2622.2}, {"distance_Å": 0.6, "r²SCAN": 1129.2, "LDA": 1123.6, "PBE0": 1128.9, "ωB97M-V": 1130.8, "Hartree–Fock": 1131.2, "ZBL": 1245.6, "Kr–C": 1183.1, "Molière": 1542.8}, {"distance_Å": 0.7, "r²SCAN": 642.9, "LDA": 638.9, "PBE0": 643.2, "ωB97M-V": 644.6, "Hartree–Fock": 645.0, "MP2": 642.1, "CCSD(T)": 642.5, "ZBL": 739.1, "Kr–C": 695.0, "Molière": 937.3}, {"distance_Å": 0.8, "r²SCAN": 390.4, "LDA": 387.2, "PBE0": 390.9, "ωB97M-V": 392.1, "Hartree–Fock": 392.5, "MP2": 389.9, "CCSD(T)": 390.4, "ZBL": 455.9, "Kr–C": 424.5, "Molière": 582.0}, {"distance_Å": 0.9, "r²SCAN": 244.3, "LDA": 241.8, "PBE0": 245.1, "ωB97M-V": 246.1, "Hartree–Fock": 246.7, "MP2": 244.4, "CCSD(T)": 244.9, "ZBL": 289.9, "Kr–C": 266.9, "Molière": 367.4}, {"distance_Å": 1.0, "r²SCAN": 154.6, "LDA": 152.3, "PBE0": 155.5, "ωB97M-V": 156.4, "Hartree–Fock": 157.3, "MP2": 155.1, "CCSD(T)": 155.4, "ZBL": 189.0, "Kr–C": 171.5, "Molière": 234.8}, {"distance_Å": 1.1, "r²SCAN": 97.34, "LDA": 95.18, "PBE0": 98.26, "ωB97M-V": 99.11, "Hartree–Fock": 101.1, "MP2": 97.03, "CCSD(T)": 98.01, "ZBL": 126.0, "Kr–C": 112.0, "Molière": 151.6}, {"distance_Å": 1.2, "r²SCAN": 59.69, "LDA": 57.97, "PBE0": 60.55, "ωB97M-V": 61.29, "Hartree–Fock": 63.34, "MP2": 59.4, "CCSD(T)": 60.21, "ZBL": 85.54, "Kr–C": 74.12, "Molière": 98.71}, {"distance_Å": 1.3, "r²SCAN": 35.98, "LDA": 34.59, "PBE0": 36.8, "ωB97M-V": 37.46, "Hartree–Fock": 39.14, "MP2": 35.79, "CCSD(T)": 36.45, "ZBL": 59.11, "Kr–C": 49.53, "Molière": 64.71}, {"distance_Å": 1.4, "r²SCAN": 21.11, "LDA": 19.93, "PBE0": 21.88, "ωB97M-V": 22.51, "Hartree–Fock": 24.03, "MP2": 20.98, "CCSD(T)": 21.56, "ZBL": 41.5, "Kr–C": 33.36, "Molière": 42.68}, {"distance_Å": 1.5, "r²SCAN": 11.74, "LDA": 10.7, "PBE0": 12.48, "ωB97M-V": 13.07, "Hartree–Fock": 14.55, "MP2": 11.65, "CCSD(T)": 12.19, "ZBL": 29.57, "Kr–C": 22.62, "Molière": 28.29}, {"distance_Å": 1.6, "r²SCAN": 5.831, "LDA": 4.888, "PBE0": 6.539, "ωB97M-V": 7.097, "Hartree–Fock": 8.58, "MP2": 5.74, "CCSD(T)": 6.274, "ZBL": 21.35, "Kr–C": 15.41, "Molière": 18.84}, {"distance_Å": 1.8, "r²SCAN": -0.184, "LDA": -0.987, "PBE0": 0.462, "ωB97M-V": 0.957, "Hartree–Fock": 2.446, "MP2": -0.234, "CCSD(T)": 0.243, "ZBL": 11.53, "Kr–C": 7.253, "Molière": 8.448}, {"distance_Å": 2.0, "r²SCAN": -2.358, "LDA": -3.06, "PBE0": -1.772, "ωB97M-V": -1.335, "Hartree–Fock": 0.078, "MP2": -2.287, "CCSD(T)": -1.946, "ZBL": 6.472, "Kr–C": 3.459, "Molière": 3.835}], "closest_approach": {"about": "The turning point of a head-on collision with that energy in the centre-of-mass frame, by interpolating each method's energies.", "values": [{"energy_eV": 1, "distance_Å": {"r²SCAN": 1.741, "LDA": 1.707, "PBE0": 1.771, "ωB97M-V": 1.798, "Hartree–Fock": 1.874, "MP2": 1.737, "CCSD(T)": 1.76, "ZBL": 2.721, "Kr–C": 2.342, "Molière": 2.346}, "formulas'_errors_in_%_of_r²SCAN's_distance": {"ZBL": 56.3, "Kr–C": 34.5, "Molière": 34.8}, "of_the_methods_but_Hartree–Fock": {"spread_in_%_of_r²SCAN's_distance": 5.2, "against_ZBL": "all stop the atoms closer together"}}, {"energy_eV": 3, "distance_Å": {"r²SCAN": 1.671, "LDA": 1.646, "PBE0": 1.692, "ωB97M-V": 1.71, "Hartree–Fock": 1.775, "MP2": 1.668, "CCSD(T)": 1.684, "ZBL": 2.284, "Kr–C": 2.039, "Molière": 2.063}, "formulas'_errors_in_%_of_r²SCAN's_distance": {"ZBL": 36.7, "Kr–C": 22.0, "Molière": 23.5}, "of_the_methods_but_Hartree–Fock": {"spread_in_%_of_r²SCAN's_distance": 3.8, "against_ZBL": "all stop the atoms closer together"}}, {"energy_eV": 10, "distance_Å": {"r²SCAN": 1.525, "LDA": 1.51, "PBE0": 1.536, "ωB97M-V": 1.546, "Hartree–Fock": 1.572, "MP2": 1.524, "CCSD(T)": 1.532, "ZBL": 1.848, "Kr–C": 1.714, "Molière": 1.758}, "formulas'_errors_in_%_of_r²SCAN's_distance": {"ZBL": 21.2, "Kr–C": 12.4, "Molière": 15.3}, "of_the_methods_but_Hartree–Fock": {"spread_in_%_of_r²SCAN's_distance": 2.4, "against_ZBL": "all stop the atoms closer together"}}, {"energy_eV": 30, "distance_Å": {"r²SCAN": 1.335, "LDA": 1.327, "PBE0": 1.34, "ωB97M-V": 1.344, "Hartree–Fock": 1.355, "MP2": 1.334, "CCSD(T)": 1.338, "ZBL": 1.496, "Kr–C": 1.427, "Molière": 1.486}, "formulas'_errors_in_%_of_r²SCAN's_distance": {"ZBL": 12.0, "Kr–C": 6.9, "Molière": 11.3}, "of_the_methods_but_Hartree–Fock": {"spread_in_%_of_r²SCAN's_distance": 1.3, "against_ZBL": "all stop the atoms closer together"}}, {"energy_eV": 100, "distance_Å": {"r²SCAN": 1.094, "LDA": 1.09, "PBE0": 1.096, "ωB97M-V": 1.098, "Hartree–Fock": 1.102, "MP2": 1.094, "CCSD(T)": 1.096, "ZBL": 1.159, "Kr–C": 1.127, "Molière": 1.197}, "formulas'_errors_in_%_of_r²SCAN's_distance": {"ZBL": 5.9, "Kr–C": 3.0, "Molière": 9.4}, "of_the_methods_but_Hartree–Fock": {"spread_in_%_of_r²SCAN's_distance": 0.8, "against_ZBL": "all stop the atoms closer together"}}, {"energy_eV": 300, "distance_Å": {"r²SCAN": 0.856, "LDA": 0.854, "PBE0": 0.856, "ωB97M-V": 0.857, "Hartree–Fock": 0.857, "MP2": 0.856, "CCSD(T)": 0.856, "ZBL": 0.892, "Kr–C": 0.874, "Molière": 0.945}, "formulas'_errors_in_%_of_r²SCAN's_distance": {"ZBL": 4.3, "Kr–C": 2.2, "Molière": 10.4}, "of_the_methods_but_Hartree–Fock": {"spread_in_%_of_r²SCAN's_distance": 0.4, "against_ZBL": "all stop the atoms closer together"}}, {"energy_eV": 1000, "distance_Å": {"r²SCAN": 0.621, "LDA": 0.62, "PBE0": 0.621, "ωB97M-V": 0.621, "Hartree–Fock": 0.621, "ZBL": 0.641, "Kr–C": 0.631, "Molière": 0.687}, "formulas'_errors_in_%_of_r²SCAN's_distance": {"ZBL": 3.3, "Kr–C": 1.6, "Molière": 10.7}, "of_the_methods_but_Hartree–Fock": {"spread_in_%_of_r²SCAN's_distance": 0.2, "against_ZBL": "all stop the atoms closer together"}}, {"energy_eV": 3000, "distance_Å": {"r²SCAN": 0.4498, "LDA": 0.4492, "PBE0": 0.4497, "ωB97M-V": 0.4499, "Hartree–Fock": 0.4502, "ZBL": 0.4513, "Kr–C": 0.4457, "Molière": 0.4759}, "formulas'_errors_in_%_of_r²SCAN's_distance": {"ZBL": 0.3, "Kr–C": -0.9, "Molière": 5.8}, "of_the_methods_but_Hartree–Fock": {"spread_in_%_of_r²SCAN's_distance": 0.2, "against_ZBL": "all stop the atoms closer together"}}]}, "momentum_transfer_cross_section": {"about": "The classical scattering integral of 1 − cos θ over the impact area, at that energy in the centre-of-mass frame, by our own quadrature. A calculated curve counts only where it's positive, so the pair's attraction is left out. The nuclear stopping is the energy that the moving atom loses to one at rest, integrated over the impact area, and so is that area times half its loss in a head-on collision. It's for the elements' mean masses, and leaves out electronic stopping.", "values": [{"energy_eV": 100, "area_Å²": {"r²SCAN": 4.3, "LDA": 4.27, "PBE0": 4.32, "ωB97M-V": 4.33, "Hartree–Fock": 4.37, "MP2": 4.3, "CCSD(T)": 4.31, "ZBL": 4.92, "Kr–C": 4.62, "Molière": 5.13}, "formulas'_errors_in_%_of_r²SCAN's_area": {"ZBL": 14.3, "Kr–C": 7.3, "Molière": 19.3}, "nuclear_stopping": {"Ga on Pd": {"energy_in_the_laboratory_eV": 166, "eV_Å²": {"r²SCAN": 341.0, "ZBL": 389.0}}, "Pd on Ga": {"energy_in_the_laboratory_eV": 253, "eV_Å²": {"r²SCAN": 520.0, "ZBL": 594.0}}}}, {"energy_eV": 300, "area_Å²": {"r²SCAN": 2.76, "LDA": 2.74, "PBE0": 2.76, "ωB97M-V": 2.77, "Hartree–Fock": 2.77, "MP2": 2.76, "CCSD(T)": 2.76, "ZBL": 2.99, "Kr–C": 2.86, "Molière": 3.3}, "formulas'_errors_in_%_of_r²SCAN's_area": {"ZBL": 8.3, "Kr–C": 3.8, "Molière": 19.7}, "nuclear_stopping": {"Ga on Pd": {"energy_in_the_laboratory_eV": 497, "eV_Å²": {"r²SCAN": 655.0, "ZBL": 709.0}}, "Pd on Ga": {"energy_in_the_laboratory_eV": 758, "eV_Å²": {"r²SCAN": 1000.0, "ZBL": 1080.0}}}}, {"energy_eV": 1000, "area_Å²": {"r²SCAN": 1.49, "LDA": 1.49, "PBE0": 1.49, "ωB97M-V": 1.49, "Hartree–Fock": 1.49, "ZBL": 1.6, "Kr–C": 1.55, "Molière": 1.84}, "formulas'_errors_in_%_of_r²SCAN's_area": {"ZBL": 7.3, "Kr–C": 3.7, "Molière": 22.9}, "nuclear_stopping": {"Ga on Pd": {"energy_in_the_laboratory_eV": 1655, "eV_Å²": {"r²SCAN": 1180.0, "ZBL": 1270.0}}, "Pd on Ga": {"energy_in_the_laboratory_eV": 2526, "eV_Å²": {"r²SCAN": 1800.0, "ZBL": 1940.0}}}}, {"energy_eV": 3000, "area_Å²": {"r²SCAN": 0.805, "LDA": 0.803, "PBE0": 0.805, "ωB97M-V": 0.805, "Hartree–Fock": 0.805, "ZBL": 0.829, "Kr–C": 0.806, "Molière": 0.943}, "formulas'_errors_in_%_of_r²SCAN's_area": {"ZBL": 3.0, "Kr–C": 0.2, "Molière": 17.2}, "nuclear_stopping": {"Ga on Pd": {"energy_in_the_laboratory_eV": 4966, "eV_Å²": {"r²SCAN": 1910.0, "ZBL": 1970.0}}, "Pd on Ga": {"energy_in_the_laboratory_eV": 7579, "eV_Å²": {"r²SCAN": 2920.0, "ZBL": 3000.0}}}}]}, "electronic_states": {"about": "In r²SCAN. The screening is the energy as a share of the bare nuclei's repulsion. The spin is the excess of electrons with one spin over those with the other, or 2S. Where S² is well over S(S + 1), the determinant mixes several spin states, and its spin needn't be the true ground state's. Other methods' spins are given where their lowest configuration's differs. A dipole is positive if the second atom's end is. The next configuration's energy is over the lowest's, and is given only where one that was run lies within 1 eV. It has to differ in its numbers of σ, π, δ or φ electrons, or of doubly filled orbitals.", "values": [{"distance_Å": 0.3, "screening": 0.13, "electrons": "30 σ, 32 π, 12 δ, 3 φ", "spin": 1, "S²": 0.75, "highest_filled_level_eV": -1.54, "dipole_D": -1.27, "starts_tried": 15}, {"distance_Å": 0.35, "screening": 0.102, "electrons": "29 σ, 36 π, 12 δ", "spin": 1, "S²": 0.76, "highest_filled_level_eV": -5.81, "dipole_D": -0.46, "starts_tried": 9}, {"distance_Å": 0.4, "screening": 0.0808, "electrons": "29 σ, 36 π, 12 δ", "spin": 1, "S²": 0.76, "highest_filled_level_eV": -6.21, "dipole_D": 0.3, "next_configuration_eV": 0.95, "starts_tried": 10}, {"distance_Å": 0.45, "screening": 0.0656, "electrons": "30 σ, 35 π, 12 δ", "spin": 1, "S²": 0.76, "highest_filled_level_eV": -5.27, "dipole_D": 2.28, "starts_tried": 12}, {"distance_Å": 0.5, "screening": 0.0524, "electrons": "31 σ, 34 π, 12 δ", "spin": 3, "S²": 3.75, "highest_filled_level_eV": -4.94, "dipole_D": -1.04, "spin_in_other_methods": {"LDA": 1}, "next_configuration_eV": 0.38, "starts_tried": 12}, {"distance_Å": 0.6, "screening": 0.033, "electrons": "32 σ, 33 π, 12 δ", "spin": 1, "S²": 0.76, "highest_filled_level_eV": -3.68, "dipole_D": -1.77, "starts_tried": 11}, {"distance_Å": 0.7, "screening": 0.0219, "electrons": "32 σ, 33 π, 12 δ", "spin": 1, "S²": 0.76, "highest_filled_level_eV": -3.8, "dipole_D": -1.89, "spin_in_other_methods": {"Hartree–Fock": 3}, "next_configuration_eV": 0.85, "starts_tried": 10}, {"distance_Å": 0.8, "screening": 0.0152, "electrons": "32 σ, 33 π, 12 δ", "spin": 1, "S²": 0.76, "highest_filled_level_eV": -4.35, "dipole_D": -1.75, "spin_in_other_methods": {"Hartree–Fock": 3}, "next_configuration_eV": 0.12, "starts_tried": 9}, {"distance_Å": 0.9, "screening": 0.0107, "electrons": "31 σ, 34 π, 12 δ", "spin": 3, "S²": 3.76, "highest_filled_level_eV": -5.0, "dipole_D": -0.46, "spin_in_other_methods": {"LDA": 1}, "next_configuration_eV": 0.36, "starts_tried": 12}, {"distance_Å": 1.0, "screening": 0.00753, "electrons": "31 σ, 34 π, 12 δ", "spin": 3, "S²": 3.76, "highest_filled_level_eV": -4.9, "dipole_D": 0.17, "spin_in_other_methods": {"LDA": 1, "ωB97M-V": 1, "MP2": 1, "CCSD(T)": 1}, "next_configuration_eV": 0.14, "starts_tried": 14}, {"distance_Å": 1.1, "screening": 0.00521, "electrons": "33 σ, 32 π, 12 δ", "spin": 1, "S²": 0.76, "highest_filled_level_eV": -3.65, "dipole_D": -1.77, "spin_in_other_methods": {"Hartree–Fock": 3}, "next_configuration_eV": 0.05, "starts_tried": 12}, {"distance_Å": 1.2, "screening": 0.00349, "electrons": "33 σ, 32 π, 12 δ", "spin": 1, "S²": 0.76, "highest_filled_level_eV": -3.79, "dipole_D": -1.39, "next_configuration_eV": 0.6, "starts_tried": 9}, {"distance_Å": 1.3, "screening": 0.00228, "electrons": "33 σ, 32 π, 12 δ", "spin": 1, "S²": 0.76, "highest_filled_level_eV": -3.84, "dipole_D": -1.2, "next_configuration_eV": 0.83, "starts_tried": 7}, {"distance_Å": 1.4, "screening": 0.00144, "electrons": "33 σ, 32 π, 12 δ", "spin": 1, "S²": 0.76, "highest_filled_level_eV": -3.91, "dipole_D": -1.04, "next_configuration_eV": 0.99, "starts_tried": 6}, {"distance_Å": 1.5, "screening": 0.000858, "electrons": "33 σ, 32 π, 12 δ", "spin": 1, "S²": 0.76, "highest_filled_level_eV": -3.99, "dipole_D": -0.86, "starts_tried": 6}, {"distance_Å": 1.6, "screening": 0.000454, "electrons": "33 σ, 32 π, 12 δ", "spin": 1, "S²": 0.76, "highest_filled_level_eV": -4.06, "dipole_D": -0.68, "starts_tried": 8}, {"distance_Å": 1.8, "screening": -1.61e-05, "electrons": "33 σ, 32 π, 12 δ", "spin": 1, "S²": 0.76, "highest_filled_level_eV": -4.15, "dipole_D": -0.34, "starts_tried": 13}, {"distance_Å": 2.0, "screening": -0.00023, "electrons": "33 σ, 32 π, 12 δ", "spin": 1, "S²": 0.76, "highest_filled_level_eV": -4.22, "dipole_D": -0.22, "starts_tried": 13}]}, "convergence_with_the_basis": [{"distance_Å": 0.45, "r²SCAN_eV": {"double_zeta": 3042.0, "triple_zeta": 2995.4, "quadruple_zeta": 2989.4}, "triple_over_quadruple_in_%": 0.2}, {"distance_Å": 0.9, "r²SCAN_eV": {"double_zeta": 247.3, "triple_zeta": 244.3, "quadruple_zeta": 243.3}, "triple_over_quadruple_in_%": 0.4}, {"distance_Å": 1.3, "r²SCAN_eV": {"double_zeta": 36.31, "triple_zeta": 35.98, "quadruple_zeta": 35.88}, "triple_over_quadruple_in_%": 0.3}, {"distance_Å": 1.6, "r²SCAN_eV": {"double_zeta": 5.91, "triple_zeta": 5.831, "quadruple_zeta": 5.794}, "triple_over_quadruple_in_%": 0.7}], "against_VASP": {"about": "How close VASP's PAW files can come. These are other runs than those above: r²SCAN without spin and with Fermi smearing of 0.3 eV, for the pair and its atoms, so that both codes treat spin and occupations alike. The values are free energies. VASP had its PBE-made files, a cubic box of 11 Å and the stated cutoff. Its error is against PySCF with all electrons, and includes those of its frozen cores, its overlapping spheres, its cutoff and its box, and that of PySCF's basis. The box's reached 3.5% in tests with Cs, at 3 eV. VASP's error is given as a percentage only where the all-electron repulsion is over 3 eV. A null is a run that didn't converge or finish, as VASP's may not where its spheres overlap far.", "values": [{"distance_Å": 1.0, "all_electrons_eV": 154.9, "VASP_eV": {"Ga and Pd at 400 eV": 61.46, "Ga_d and Pd_pv at 400 eV": 111.7, "Ga_sv_GW and Pd_sv_GW at 900 eV": 169.1}, "error_in_%": {"Ga and Pd at 400 eV": -60.3, "Ga_d and Pd_pv at 400 eV": -27.9, "Ga_sv_GW and Pd_sv_GW at 900 eV": 9.2}}, {"distance_Å": 1.1, "all_electrons_eV": 97.47, "VASP_eV": {"Ga and Pd at 400 eV": 40.23, "Ga_d and Pd_pv at 400 eV": 65.04, "Ga_sv_GW and Pd_sv_GW at 900 eV": 98.74}, "error_in_%": {"Ga and Pd at 400 eV": -58.7, "Ga_d and Pd_pv at 400 eV": -33.3, "Ga_sv_GW and Pd_sv_GW at 900 eV": 1.3}}, {"distance_Å": 1.2, "all_electrons_eV": 60.1, "VASP_eV": {"Ga and Pd at 400 eV": 26.18, "Ga_d and Pd_pv at 400 eV": 39.47, "Ga_sv_GW and Pd_sv_GW at 900 eV": 59.58}, "error_in_%": {"Ga and Pd at 400 eV": -56.4, "Ga_d and Pd_pv at 400 eV": -34.3, "Ga_sv_GW and Pd_sv_GW at 900 eV": -0.9}}, {"distance_Å": 1.3, "all_electrons_eV": 36.42, "VASP_eV": {"Ga and Pd at 400 eV": 16.99, "Ga_d and Pd_pv at 400 eV": 25.05, "Ga_sv_GW and Pd_sv_GW at 900 eV": 36.28}, "error_in_%": {"Ga and Pd at 400 eV": -53.4, "Ga_d and Pd_pv at 400 eV": -31.2, "Ga_sv_GW and Pd_sv_GW at 900 eV": -0.4}}, {"distance_Å": 1.4, "all_electrons_eV": 21.55, "VASP_eV": {"Ga and Pd at 400 eV": 10.83, "Ga_d and Pd_pv at 400 eV": 16.22, "Ga_sv_GW and Pd_sv_GW at 900 eV": 21.64}, "error_in_%": {"Ga and Pd at 400 eV": -49.8, "Ga_d and Pd_pv at 400 eV": -24.7, "Ga_sv_GW and Pd_sv_GW at 900 eV": 0.4}}, {"distance_Å": 1.5, "all_electrons_eV": 12.17, "VASP_eV": {"Ga and Pd at 400 eV": 6.486, "Ga_d and Pd_pv at 400 eV": 10.26, "Ga_sv_GW and Pd_sv_GW at 900 eV": 12.28}, "error_in_%": {"Ga and Pd at 400 eV": -46.7, "Ga_d and Pd_pv at 400 eV": -15.7, "Ga_sv_GW and Pd_sv_GW at 900 eV": 0.9}}, {"distance_Å": 1.6, "all_electrons_eV": 6.251, "VASP_eV": {"Ga and Pd at 400 eV": 3.329, "Ga_d and Pd_pv at 400 eV": 5.918, "Ga_sv_GW and Pd_sv_GW at 900 eV": 6.327}, "error_in_%": {"Ga and Pd at 400 eV": -46.8, "Ga_d and Pd_pv at 400 eV": -5.3, "Ga_sv_GW and Pd_sv_GW at 900 eV": 1.2}}, {"distance_Å": 1.8, "all_electrons_eV": 0.213, "VASP_eV": {"Ga and Pd at 400 eV": -0.538, "Ga_d and Pd_pv at 400 eV": 0.435, "Ga_sv_GW and Pd_sv_GW at 900 eV": 0.234}}, {"distance_Å": 2.0, "all_electrons_eV": -1.979, "VASP_eV": {"Ga and Pd at 400 eV": -2.215, "Ga_d and Pd_pv at 400 eV": -1.921, "Ga_sv_GW and Pd_sv_GW at 900 eV": -1.976}}, {"distance_Å": 2.2, "all_electrons_eV": -2.56, "VASP_eV": {"Ga and Pd at 400 eV": -2.669, "Ga_d and Pd_pv at 400 eV": -2.555, "Ga_sv_GW and Pd_sv_GW at 900 eV": -2.559}}]}, "run_times": ["a free atom's levels in PySCF, in r²SCAN and then Hartree–Fock, to choose its frozen core, 2 runs (1 atoms): 3 to 4 s each on 16 vCPUs (AMD EPYC).", "all-electron runs of a free atom in PySCF: a search of its configurations in r²SCAN, and then LDA, PBE0, ωB97M-V, Hartree–Fock, MP2 and CCSD(T), 2 runs (1 atoms): 23 to 75 s each on 16 vCPUs (AMD EPYC).", "all-electron runs of the pair at each distance in PySCF: a search of its configurations in r²SCAN, and then LDA, PBE0, ωB97M-V, Hartree–Fock, MP2 and CCSD(T) (2 atoms): 2,118 s on 32 vCPUs (AMD EPYC).", "a search of the pair's configurations, in all-electron Hartree–Fock in PySCF (2 atoms): 631 s on 16 vCPUs (AMD EPYC).", "all-electron runs of a free atom in PySCF, from each high-spin filling of its s and d orbitals: r²SCAN, LDA, PBE0, ωB97M-V, Hartree–Fock, MP2 and CCSD(T) (1 atoms): 77 s on 16 vCPUs (AMD EPYC).", "all-electron r²SCAN single points without spin in PySCF, of the pair and its atoms (2 atoms): 133 s on 16 vCPUs (AMD EPYC)."]}